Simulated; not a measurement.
{"formula": "RbNaZn2P2", "space_group": "P-3m1", "property": "point defect", "of": {"defect": "Pm on Na's site"}, "method": {"name": "HSE06 supercell at one k-point, with the atoms held where r²SCAN left them after a search in PBEsol, and corrected for its size, with the 4f electrons of Pm held in the core, as many as Pm³⁺ has", "program": "VASP 6.6.1, with our DFT code for the band gap and the permittivities, and pydefect 0.10.1 for the correction", "known_error": "This sort of defect wasn't checked systematically, but donors' levels deeper than 0.1 eV were 0.3 eV from measured ones on average, and anion vacancies' 0.5 eV; any level at which the 4f shell of Pm gains or loses an electron is missing, and so is any charge that needs one."}, "notes": ["Charges from +2 to −2 were calculated, in a supercell of 54 atoms whose images lie 11.9 Å apart. There, at one mean-value k-point, away from Γ, VASP relaxed 18 defect structures with PBEsol, and then, with r²SCAN, the best at each charge that the defect held. A relaxation stops, often at its first step in the second functional, once it is predicted to gain under 4 meV more in the first or 8 meV in the second, and that gain is counted. One that runs out of steps may have up to 50 meV left. The size correction (after Kumagai and Oba) uses a static permittivity of 8.8 to 13.1 by axis.", "The 4f electrons of Pm are held in the core, so any band edge, level or trapping that they would bring is left out.", "Only the nearest neighbours are listed, so longer bonds may be left out.", "The remaining notes are on the crystal's structure and ground state.", "The gap in r²SCAN is typically 20 to 30% too narrow, by our tests."], "caution": "Some of these results are doubtful; see the notes after them.", "structure": {"cell": {"a": 4.046, "c": 9.678}, "sites": [["Rb", "1a", 0, 0, 0], ["Na", "1b", 0, 0, 0.5], ["Zn", "2d", "1/3", "2/3", 0.2854], ["P", "2d", "1/3", "2/3", 0.7206]], "relaxed_in": "r²SCAN", "starting_structure": "a calculated one from the Open Quantum Materials Database"}, "values": {"host_band_gap_eV": 1.61, "stable_charges": [2, 1, 0], "further_charges_may_be_stable": true, "transition_levels": [{"charges": "+2/+1", "above_valence_band_eV": 0.95, "below_conduction_band_eV": 0.66}, {"charges": "+1/0", "above_valence_band_eV": null, "below_conduction_band_eV": null}]}, "ground_state": {"method": "r²SCAN", "program": "our DFT code", "energy_above_hull_meV_per_atom": 0, "magnetic_order": "none"}, "notes_on_the_results": {"notes": ["VASP then ran HSE06 on three of the defect's structures and on the perfect cell, with the atoms held. Those are the states that were stable in r²SCAN or might become so, and the hybrid hasn't tested any other charge. The valence-band top is the perfect cell's highest level, moved by r²SCAN's step from its k-point to the true top, and the gap of 1.6 eV is HSE06's by our DFT code.", "As the Fermi level rises through the gap, the defect's charge goes from +2 to +1, then 0. (+2/+1) lies 0.95 eV above the valence-band top and 0.66 eV below the conduction-band bottom. (+1/0) isn't settled: at a charge of 0, a further electron may well be held like the one before it, but this method can't show by how much. It isn't known whether the defect can turn negative.", "Counting from the valence-band top, the study from r²SCAN's energies, in the same gap, has (+2/+1) at 0.68 eV; (+1/0) not settled. That study's energy at a charge of +1 isn't plain r²SCAN's, whose self-interaction tends to spread a carrier. The trapped electron's energy is taken from its orbital, as calculated in the same structure without that carrier. Not all of that study's levels are settled.", "At a charge of +2, it has 6 P at 3.04 Å, 6 Zn at 3.17 Å and 6 Na at 4.14 Å, where Na had 6 Zn at 3.13 Å, 6 P at 3.16 Å and 6 Na at 4.05 Å. At a charge of +1, with one unpaired electron and 50% of the atoms' spin on one Pm, it has 6 P at 3.05 to 3.12 Å, 6 Zn at 3.15 to 3.18 Å and 6 Na at 4.09 Å, where Na had 6 Zn at 3.13 Å, 6 P at 3.16 Å and 6 Na at 4.05 Å.", "With self-interaction taken out, the study in r²SCAN traps an electron 0.93 eV from the conduction-band bottom, at a charge of +1. Methods can differ by half an eV or more on such a carrier, even on one structure."]}, "run_times": {"this_property": ["Our DFT code, r²SCAN single point (6 atoms, 72 k-points): 6 s on 4 vCPUs (Intel Xeon).", "Our DFT code, HSE06 single point with band energies (6 atoms, 144 k-points, bands at 4 k-points): 75 s on 16 vCPUs (Intel Xeon).", "Our DFT code, r²SCAN single point with band energies (6 atoms, 144 k-points, bands at 4 k-points): 6 s on 4 vCPUs (Intel Xeon).", "Our DFT code, r²SCAN DFPT Γ-point phonons, permittivity and Born charges with their ground state (6 atoms, 243 k-points, 576-point k-mesh for the density and further k-points of its own for the field's response): 56 s on 16 vCPUs (Intel Xeon).", "pydefect, finite-size charge corrections, 23 runs: 1 to 5 s each on 4 vCPUs, summing to 53 s.", "Its runs, timed or not, include those on the perfect crystal, and the semilocal search for the defect's structures."]}}